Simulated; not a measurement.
{"formula": "Zr2PTe2", "space_group": "R-3m", "property": "Bader charges", "method": {"name": "r²SCAN+rVV10, with Bader's analysis of the density", "program": "our DFT code", "known_error": "In our tests on over 100 crystals, our DFT code's and VASP's mean charges of an element differed by 0.01 e in the median, and by about 0.3 e at most, in perchlorates, where our DFT code's match a calculation with all the electrons."}, "notes": ["A Bader charge is not an oxidation state: in a salt it's usually smaller, and in an alloy it also counts how the atoms share the space.", "Our own script averages the atoms' charges, and gives any maximum of the density on a bond between two like atoms of a non-metal or metalloid to those atoms.", "Electrons between the atoms, as in an electride, count as an atom's unless the density has a maximum there.", "The values leave out spin–orbit coupling."], "structure": {"cell": {"a": 3.835, "c": 29.634}, "sites": [["Zr", "6c", 0, 0, 0.3821], ["P", "3a", 0, 0, 0], ["Te", "6c", 0, 0, 0.2213]], "relaxed_in": "r²SCAN+rVV10", "starting_structure": "a calculated one from the Materials Project"}, "values": {"mean_charges_e": {"Zr": 1.7, "P": -1.83, "Te": -0.79}, "mean_basin_volumes_Å3": {"Zr": 14.2, "P": 24.4, "Te": 36.4}}, "ground_state": {"method": "r²SCAN+rVV10", "program": "our DFT code", "energy_above_hull_meV_per_atom": 0, "magnetic_order": "none"}, "run_times": {"this_property": ["Our DFT code, r²SCAN+rVV10 single point with Bader charges (5 atoms, 784 k-points): 15 s on 4 vCPUs (AMD EPYC)."]}}